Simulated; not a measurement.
{"formula": "SrMgP3O2N5", "space_group": "P2_1/c", "property": "point defect", "of": {"defect": "S on N's site", "site": ["N", "4e", 0.0142, 0.6997, 0.7992]}, "method": {"name": "HSE06 supercell at one k-point, with the atoms held where r²SCAN left them after a search in PBEsol, and corrected for its size", "program": "VASP 6.6.1, with our DFT code for the band gap and the permittivities, and pydefect 0.10.1 for the correction"}, "notes": ["Only the nearest neighbours are listed, so longer bonds may be left out.", "The remaining notes are on the crystal's structure and ground state.", "The gap in r²SCAN is typically 20 to 30% too narrow, by our tests."], "caution": "Some of these results are doubtful; see the notes after them.", "structure": {"cell": {"a": 6.942, "b": 6.622, "c": 13.954, "beta": 118.42}, "sites": [["Sr", "4e", 0.0188, 0.2457, 0.3935], ["Mg", "4e", 0.4797, 0.0065, 0.115], ["P", "4e", 0.2242, 0.2406, 0.7102], ["P", "4e", 0.2408, 0.7245, 0.9116], ["P", "4e", 0.4366, 0.5172, 0.1195], ["O", "4e", 0.2125, 0.0917, 0.1298], ["O", "4e", 0.2788, 0.55, 0.4502], ["N", "4e", 0.0142, 0.6997, 0.7992], ["N", "4e", 0.2295, 0.5822, 0.0029], ["N", "4e", 0.3243, 0.0239, 0.6971], ["N", "4e", 0.3911, 0.2046, 0.3381], ["N", "4e", 0.4478, 0.6889, 0.8898]], "relaxed_in": "r²SCAN", "starting_structure": "a calculated one from the Materials Project"}, "values": {"host_band_gap_eV": 5.62, "stable_charges": [1, -1], "transition_levels": [{"charges": "+1/-1", "above_valence_band_eV": 3.84, "below_conduction_band_eV": 1.77}]}, "ground_state": {"method": "r²SCAN", "program": "our DFT code", "energy_above_hull_meV_per_atom": 0, "magnetic_order": "none"}, "notes_on_the_results": {"notes": ["Charges from +1 to −1 were calculated, in a supercell of 96 atoms whose images lie 9.6 Å apart. There, at one mean-value k-point, away from Γ, VASP relaxed 14 defect structures with PBEsol, and then, with r²SCAN, the best at each charge that the defect held. A relaxation stops, often at its first step in the second functional, once it is predicted to gain under 4 meV more in the first or 8 meV in the second, and that gain is counted. One that runs out of steps may have up to 50 meV left. The size correction (after Kumagai and Oba) uses a static permittivity of 9.3 to 10.6 by axis. Of three sites it is on the one that is lowest at a charge of +1, by 0.27 and 0.97 eV in PBEsol. Its other charges were started only there, and on another site its levels may differ. Of the five sites that N has, only three were calculated.", "VASP then ran HSE06 on three of the defect's structures and on the perfect cell, with the atoms held. Those are the states that were stable in r²SCAN or might become so, and the hybrid hasn't tested any other charge. The valence-band top is the perfect cell's highest level, moved by r²SCAN's step from its k-point to the true top, and the gap of 5.6 eV is HSE06's by our DFT code.", "As the Fermi level rises through the gap, the defect's charge goes from +1 to −1. (+1/−1) lies 3.84 eV above the valence-band top and 1.77 eV below the conduction-band bottom. It takes more than one electron at once (negative U), and there the charge 0 lies 0.30 eV higher.", "Counting from the valence-band top, the study from r²SCAN's energies, in the same gap, has (+1/−1) at 3.86 eV.", "At a charge of +1, it has 2 P at 2.06 to 2.09 Å and 1 Sr at 2.80 Å, where N had 2 P at 1.62 Å and 1 Sr at 2.61 Å, and lies 0.4 Å off the site. At a charge of −1, it has 1 P at 1.94 Å and 1 Sr at 2.78 Å, where N had 2 P at 1.62 Å and 1 Sr at 2.61 Å (of which 1 P is now 3.12 Å away), and lies 0.4 Å off the site, and one P atom has moved 1.3 Å away from the defect's site.", "HSE06 often makes so wide a gap too narrow, by a few tenths of an eV or, in the widest, by over 2 eV, so levels may lie further from one edge or both than is given, and one just inside the true gap may be missed."], "on_the_method": {"known_error": "Twenty donors' levels were 0.13 eV from measured ones on average, but the eight deeper than 0.1 eV were 0.3 off and the worst 1.2."}}, "run_times": {"this_property": ["Our DFT code, r²SCAN single point (48 atoms, 18 k-points): 12 s on 16 vCPUs (Intel Xeon).", "Our DFT code, HSE06 single point with band energies (48 atoms, 8 k-points, bands at 1 k-point): 92 s on 16 vCPUs (AMD EPYC).", "Our DFT code, r²SCAN single point with band energies (48 atoms, 36 k-points, bands at 4 k-points): 18 s on 16 vCPUs (Intel Xeon).", "Our DFT code, r²SCAN DFPT Γ-point phonons, permittivity and Born charges with their ground state (48 atoms, 18 k-points, further k-points of its own for the field's response): 2.3 min on 16 vCPUs (AMD EPYC).", "pydefect, finite-size charge corrections, 15 runs: 2 s each on 4 vCPUs (AMD EPYC), summing to 30 s.", "Its runs, timed or not, include those on the perfect crystal, and the semilocal search for the defect's structures."]}}